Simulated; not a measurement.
{"formula": "Cu2SnO3", "space_group": "Imm2", "property": "Seebeck coefficient against doping and temperature", "of": {"carriers": "electrons"}, "method": {"name": "Boltzmann equation at a constant relaxation time, on HSE06's bands with spin–orbit coupling", "program": "The DFT code and BoltzTraP2 26.3.1", "known_error": "In our tests on five undoped semimetals at 300 K, it had the wrong sign in two, and missed the measured coefficients by 8 to 79 μV/K, while it gave another, Fe₂VAl, a false gap of about 1 eV. In later tests with the DFT code on ScAs and WSi₂, whose bands overlap by over 1 eV, it had the right signs, and missed their small coefficients by up to 7 μV/K. Our only test on a doped crystal whose bands overlap by over 0.1 eV in r²SCAN was Cu₃SbSe₄, which is really a semiconductor, and there it missed measured coefficients by up to 370 μV/K. Our tests had bands that were fitted to HSE06's levels at fewer k-points."}, "notes": ["Each mass is that of one parabolic band with as many electrons and the same conductivity or Seebeck coefficient. Those are of the electrons alone, and count the undoped crystal's own among them.", "The values without an axis are for grains of all orientations side by side.", "While one sign of carrier conducts, the coefficient depends on how the relaxation time changes with energy, and not on its length. The second set of values has scattering in proportion to the density of states, which in doped crystals missed measurements by more, nearly always falling short, and sometimes had the wrong sign. Among undoped semimetals it had the measured sign in CoSi, NbP, NbAs, TaAs and ScAs, but on r²SCAN's bands not in Fe₂VAl.", "Doping only moves the Fermi level in the static crystal's bands, which is crude at 10²¹ per cm³. Phonon drag and polarons are left out, and whether the crystal can be so doped or so heated isn't calculated.", "The remaining notes are on the crystal's structure and ground state.", "r²SCAN puts Cu's and Ag's filled d levels too high, so such a compound's gap is typically 0.8 to 1.5 eV too narrow, and can close."], "caution": "Some of these results are doubtful; see the notes after them.", "values": {"net_doping_per_cm3": [1e+18, 1e+19, 1e+20, 1e+21], "seebeck_coefficient_microvolt_per_K": {"300 K": [-13, -15, -32, -16], "600 K": [-18, -20, -37, -33], "900 K": [-27, -28, -41, -48]}, "seebeck_coefficient_with_scattering_by_density_of_states_microvolt_per_K": {"300 K": [-103, -100, -68, -5], "600 K": [-86, -85, -70, -10], "900 K": [-80, -80, -71, -17]}, "seebeck_coefficient_by_axis_microvolt_per_K": {"a": {"300 K": [4, 2, -16, -15], "600 K": [9, 7, -12, -30], "900 K": [7, 5, -10, -45]}, "b": {"300 K": [-48, -50, -58, -16], "600 K": [-60, -62, -71, -31], "900 K": [-72, -73, -78, -45]}, "c": {"300 K": [-35, -37, -50, -18], "600 K": [-49, -51, -64, -37], "900 K": [-60, -61, -71, -54]}}, "conductivity_over_relaxation_time_1e18_per_ohm_m_s": {"300 K": [8.1, 8.1, 9.1, 41], "600 K": [11, 11, 12, 41], "900 K": [15, 15, 16, 41]}, "conductivity_over_relaxation_time_by_axis_1e18_per_ohm_m_s": {"a": {"300 K": [15, 15, 16, 51], "600 K": [19, 19, 20, 51], "900 K": [24, 24, 25, 51]}, "b": {"300 K": [4.1, 4.2, 5.3, 33], "600 K": [6.7, 6.8, 7.8, 32], "900 K": [9.5, 9.6, 11, 32]}, "c": {"300 K": [5.0, 5.1, 6.2, 40], "600 K": [7.9, 8.0, 9.1, 40], "900 K": [11, 11, 13, 40]}}, "undoped_seebeck_coefficient_microvolt_per_K": {"300 K": -13, "600 K": -18, "900 K": -26}, "undoped_seebeck_coefficient_with_scattering_by_density_of_states_microvolt_per_K": {"300 K": -103, "600 K": -86, "900 K": -80}, "undoped_seebeck_coefficient_by_axis_microvolt_per_K": {"a": {"300 K": 4, "600 K": 9, "900 K": 7}, "b": {"300 K": -48, "600 K": -60, "900 K": -72}, "c": {"300 K": -35, "600 K": -49, "900 K": -59}}, "undoped_conductivity_over_relaxation_time_1e18_per_ohm_m_s": {"300 K": 8.1, "600 K": 11, "900 K": 15}, "undoped_conductivity_over_relaxation_time_by_axis_1e18_per_ohm_m_s": {"a": {"300 K": 15, "600 K": 19, "900 K": 24}, "b": {"300 K": 4.1, "600 K": 6.7, "900 K": 9.5}, "c": {"300 K": 5.0, "600 K": 7.9, "900 K": 11}}, "undoped_carriers_of_each_sign_per_cm3": {"300 K": 1e+20, "600 K": 1.5e+20, "900 K": 2.2e+20}, "fermi_level_above_the_conduction_band_bottom_eV": {"300 K": [0.09, 0.09, 0.12, 0.55], "600 K": [0.12, 0.12, 0.15, 0.54], "900 K": [0.16, 0.16, 0.18, 0.53]}, "conductivity_mass_in_electron_masses": {"300 K": [0.44, 0.44, 0.46, 0.68], "600 K": [0.49, 0.49, 0.5, 0.69], "900 K": [0.53, 0.53, 0.54, 0.69]}, "seebeck_mass_in_electron_masses": {"300 K": [0.57, 0.56, 0.51, 0.54], "600 K": [0.52, 0.52, 0.5, 0.55], "900 K": [0.51, 0.51, 0.51, 0.55]}, "highest_power_factor_over_relaxation_time_1e10_W_per_m_K2_s": {"300 K": 1.6, "600 K": 5.1, "900 K": 9.8}, "doping_at_that_power_factor_per_cm3": {"300 K": 2e+20, "600 K": 4e+20, "900 K": 7e+20}, "seebeck_coefficient_at_that_power_factor_microvolt_per_K": {"300 K": -35, "600 K": -48, "900 K": -56}, "overlap_of_these_bands_eV": 0.09}, "structure": {"cell": {"a": 3.398, "b": 11.093, "c": 4.128}, "sites": [["Cu", "4d", 0, 0.2908, 0], ["Sn", "2a", 0, 0, 0.0141], ["O", "2b", 0, 0.5, 0.2587], ["O", "4d", 0, 0.1489, 0.2837]], "relaxed_in": "r²SCAN", "starting_structure": "a guess, made by putting other elements into a known structure and scaling its cell"}, "ground_state": {"method": "r²SCAN", "program": "dft", "energy_above_hull_meV_per_atom": 345, "magnetic_order": "none"}, "notes_on_the_results": {"notes": ["Those differ slightly, which adds to the error of any difference between the runs, and can by itself fail a check.", "HSE06's levels were calculated at every k-point. A rough fit to them, from r²SCAN's bands, served only to choose the first of those k-points.", "The bands have an overlap of 0.09 eV, against an overlap of 0.15 eV in r²SCAN with spin–orbit coupling. A narrow gap or an overlap can change much with the method, and these results with it.", "Within 0.3 eV of their bottom, the conduction bands have minima at a point near k = (0.01, 0, 0.1) (2 valleys). Here k is in the reciprocal axes of the conventional cell. Valleys with a barrier of under 15 meV between them count as one. Where two bands cross, the interpolation can make the crossing look like a valley.", "The sums count the calculated bands' states within 1.2 eV of the band edges, with BoltzTraP2's limit on the Fermi function's argument (fd._FD_XMAX) set to 60. For the second set, our script finds the mean squared velocity at each energy in bins of 0.005 meV, on up to eight randomly shifted k-meshes.", "BoltzTraP2 interpolated the bands from 395 k-points that symmetry leaves distinct, and misses further points near the edges by about 1 meV. As a check, the sums were repeated with those further points in the interpolation, and on a coarser mesh of the interpolated bands, each time with other random shifts. That changes the given tables of Seebeck coefficients and conductivities by 1% or less, with a coefficient's size taken as at least 86 μV/K and at most 500.", "If the real crystal has a gap, even HSE06 may leave it too narrow or closed, since the structure was relaxed without one, which can move the bonds that set it.", "The undoped crystal's own electrons and holes change the coefficient by 10 μV/K or more up to 10²⁰ per cm³ at 300 K, up to 10²⁰ at 600 K and up to 10²⁰ at 900 K, and the second set's often at heavier doping and lower temperature too. Those values hang on the overlap, and on giving electrons and holes the same relaxation time.", "The undoped values hang on the overlap, and the coefficient above all on the assumption that electrons and holes have the same relaxation time.", "The highest power factor is sought among the dopings of 10¹⁷ to 10²¹ per cm³ that give the coefficient the carriers' own sign, and leave the Fermi level within 0.5 eV of the overlap. At 300, 600 and 900 K its coefficient is under 100 μV/K in size, so the carriers' own conduction of heat would leave a poor thermoelectric.", "The remaining notes are on the crystal's structure and ground state.", "The crystal's relaxation moved far from the starting structure.", "Another structure of this formula, one built by analogy in space group P6_322, lies 225 meV per atom below the crystal."]}, "run_times": {"this_property": ["r²SCAN+SOC single point with band energies, 8 runs (6 atoms, 720 k-points): from 13 s (bands at 12 k-points) to 24 s (bands at 128 k-points) on 16 vCPUs (AMD EPYC), summing to 2.5 min.", "Gaussian-process model of a hybrid's correction to the bands, 5 runs: 3 to 5 s each on 4 vCPUs (AMD EPYC), summing to 18 s.", "HSE06+SOC single point with band energies, 4 runs (6 atoms, 72 k-points, light settings): from 57 s (bands at 25 k-points) to 64 s (bands at 20 k-points) on 16 vCPUs (AMD EPYC), summing to 4.0 min.", "HSE06+SOC single point with band energies, 4 runs (6 atoms, 72 k-points, light settings): from 8.8 min (bands at 17 k-points) to 56 min (bands at 183 k-points) on 16 vCPUs (Intel Xeon), summing to 2.3 h.", "BoltzTraP2, band interpolation and Boltzmann transport, 3 runs (6 atoms, 10 bands): from 71 s (431 irreducible k-points) to 1.9 min (395 irreducible k-points) on 4 vCPUs (AMD EPYC), summing to 4.3 min.", "BoltzTraP2, band interpolation and search for valleys (6 atoms, 10 bands, 395 irreducible k-points): 41 s on 4 vCPUs (AMD EPYC).", "Together these used 39 vCPU-hours."]}}